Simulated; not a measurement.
{"formula": "MgAgInSn", "space_group": "Cm", "property": "Bader charges", "method": {"name": "r²SCAN, with Bader's analysis of the density", "program": "our DFT code", "known_error": "In our tests on over 100 crystals, our DFT code's and VASP's mean charges of an element differed by 0.01 e in the median, and by about 0.3 e at most, in perchlorates, where our DFT code's match a calculation with all the electrons."}, "notes": ["A Bader charge is not an oxidation state: in a salt it's usually smaller, and in an alloy it also counts how the atoms share the space.", "Our own script averages the atoms' charges, and gives any maximum of the density on a bond between two like atoms of a non-metal or metalloid to those atoms.", "Electrons between the atoms, as in an electride, count as an atom's unless the density has a maximum there.", "The values leave out spin–orbit coupling.", "The remaining notes are on the crystal's structure and ground state.", "r²SCAN puts grey tin, the reference for Sn, about 0.1 eV per atom too far below white tin, the metal (against the real difference in Mehl et al., arXiv:2010.07168). So a metal's formation energy can be about 0.1 eV too high for each Sn atom, as our fit to measured intermetallics also finds, with a wide scatter. That changes its energy above the hull only where elemental Sn is a competing phase."], "caution": "The crystal's structure or ground state is in some doubt; see the notes after the results.", "values": {"mean_charges_e": {"Mg": 1.54, "Ag": -0.73, "In": -0.05, "Sn": -0.76}, "mean_basin_volumes_Å3": {"Mg": 7.7, "Ag": 26.5, "In": 28.6, "Sn": 33.3}}, "structure": {"cell": {"a": 8.998, "b": 4.422, "c": 5.999, "beta": 126.28}, "sites": [["Mg", "2a", 0, 0, 0], ["Ag", "2a", 0.3892, 0, 0.2126], ["In", "2a", 0.1692, 0, 0.6438], ["Sn", "2a", 0.7622, 0, 0.3808]], "relaxed_in": "r²SCAN", "starting_structure": "a calculated one from the Alexandria database"}, "ground_state": {"method": "r²SCAN", "program": "our DFT code", "energy_above_hull_meV_per_atom": 92, "magnetic_order": "none"}, "notes_on_the_results": {"notes": ["The remaining notes are on the crystal's structure and ground state.", "The crystal's relaxation moved far from the starting structure."]}, "run_times": {"this_property": ["Our DFT code, r²SCAN single point with Bader charges (4 atoms, 2,376 k-points): 22 s on 16 vCPUs (AMD EPYC)."]}}